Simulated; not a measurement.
{"formula": "KH2Br", "space_group": "Pmmn", "property": "effective masses", "method": {"name": "r²SCAN+rVV10 without spin–orbit coupling or phonons, as the bare bands' conductivity masses, averaged over each edge's carriers at 300 K", "program": "The DFT code and BoltzTraP2 26.3.1", "known_error": "In our tests against HSE06 with spin–orbit coupling, r²SCAN's mean masses were 8% off for the electrons of 12 semiconductors and 13% off for the holes of nine, which were mostly too light."}, "notes": ["The layers lie in the ab plane.", "A carrier's mass is the harmonic mean over directions.", "The distance to the next band is the least at one k-point, among the states within 0.1 eV of the edge.", "Coordinates of k are in the reciprocal axes of the conventional cell.", "The remaining notes are on the crystal's structure and ground state.", "The gap in r²SCAN+rVV10 is typically 20 to 30% too narrow, by our tests."], "caution": "Some of these results are doubtful; see the notes after them.", "structure": {"origin_choice": 2, "cell": {"a": 4.508, "b": 4.659, "c": 8.643}, "sites": [["K", "2a", 0.25, 0.25, 0.1898], ["H", "4e", 0.25, 0.6699, 0.5321], ["Br", "2a", 0.25, 0.25, 0.814]], "relaxed_in": "r²SCAN+rVV10", "starting_structure": "a calculated one from the Open Quantum Materials Database"}, "values": {"electron_mass_mₑ": 0.57, "electron_masses_by_direction_mₑ": {"along a": 0.5, "along b": 0.56, "along c": 0.67}, "electron_mass_within_layers_mₑ": 0.53, "electron_density_of_states_mass_mₑ": 0.63, "effective_density_of_conduction_states_at_300_K_per_cm3": 1.3e+19, "conduction_bottom_at": "zone-boundary point k = (0, 0, 0.5)", "distance_to_the_next_conduction_band_eV": 0.0, "hole_mass_mₑ": 2.9, "hole_masses_by_direction_mₑ": {"along a": 1.5, "along b": 3.5, "along c": 12}, "hole_mass_within_layers_mₑ": 2.1, "hole_density_of_states_mass_mₑ": 4.5, "effective_density_of_valence_states_at_300_K_per_cm3": 2.4e+20, "valence_top_at": "Γ", "distance_to_the_next_valence_band_eV": 0.0}, "ground_state": {"method": "r²SCAN+rVV10", "program": "dft", "energy_above_hull_meV_per_atom": 38, "magnetic_order": "none"}, "notes_on_the_results": {"notes": ["With spin–orbit coupling the valence top is at the zone-boundary point k = (0, 0, 0.5), so the holes' masses may differ from these.", "The remaining notes are on the crystal's structure and ground state.", "The crystal's relaxation began in space group P2_1/m with 8 atoms in the primitive cell, and ended within 0.03 Å of the higher symmetry of space group Pmmn."]}, "run_times": {"this_property": ["r²SCAN+rVV10 single point with band energies (8 atoms, 48 k-points, bands at 88 k-points): 11 s on 4 vCPUs (Intel Xeon).", "r²SCAN+rVV10 single point with band energies, 4 runs (8 atoms, 48 k-points): from 4 s (bands at 320 k-points) to 12 s (bands at 257 k-points) on 16 vCPUs, summing to 32 s.", "BoltzTraP2, band interpolation and Boltzmann transport (8 atoms, 7 bands, 585 irreducible k-points): 7 s on 4 vCPUs (Intel Xeon).", "Together these used 9.7 vCPU-minutes."]}}